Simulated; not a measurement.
{"formula": "Ca3AsBr3", "space_group": "Pm-3m", "property": "surface energy and band edges", "of": {"face": "(1 0 0)", "terminations": ["Ca2AsBr, with CaBr2 at 2.94 Å beneath it as cut", "CaBr2, with Ca2AsBr at 2.94 Å beneath it as cut"]}, "method": {"name": "r²SCAN+rVV10 on a slab, with HSE06 for the band edges that are marked so", "program": "dft", "known_error": "In our tests on ten faces, ionisation energies were on average 0.4 eV off in HSE06 and 0.8 in r²SCAN, and up to 1.1 and 1.7 too low (MgO), and seven faces' affinities 0.3 and 0.4 eV off on average, and up to 0.9 and 1.2; the surface energy is untested."}, "notes": ["The cut breaks 5.8 Ca–Br (2.94 Å) and 2.9 Ca–As (2.94 Å) bonds per nm², for the two new faces together.", "The slab's two sides differ, so its energy and stress are their means, and any pair of numbers is in the order of the terminations.", "The slab is bare and stoichiometric. A learned potential (PET-OMat) chose its cut and starting positions, from which r²SCAN+rVV10 relaxed it, with its middle held. A reconstruction may have been missed.", "The remaining notes are on the crystal's structure and ground state.", "The gap in r²SCAN+rVV10 is typically 20 to 30% too narrow, by our tests."], "values": {"mean_surface_energy_J_per_m2": 0.44, "ionisation_energy_eV": [4.33, 4.21], "electron_affinity_eV": [2.37, 2.26], "ionisation_energy_hse06_eV": [4.58, 4.47], "electron_affinity_hse06_eV": [2.08, 1.98], "mean_tensile_surface_stress_averaged_over_directions_N_per_m": 0.7, "outer_atoms_move_out_from_slab_middle_A": [{"Ca": -0.03, "As": 0.0, "Br": 0.45}, {"Ca": -0.18, "Br": 0.04}]}, "structure": {"cell": {"a": 5.889}, "sites": [["Ca", "3c", 0, 0.5, 0.5], ["As", "1b", 0.5, 0.5, 0.5], ["Br", "3d", 0.5, 0, 0]], "relaxed_in": "r²SCAN+rVV10", "starting_structure": "a calculated one from the Materials Project", "slab": {"atoms": 28, "thickness_A": 23.6, "surface_cell": {"a": 5.89, "b": 5.89, "gamma": 90.0}}}, "ground_state": {"method": "r²SCAN+rVV10", "program": "dft", "energy_above_hull_meV_per_atom": 0, "magnetic_order": "none"}, "run_times": {"this_property": ["The learned potential PET-OMat, first guess at the structure, which DFT may not use (7 atoms): 8 s on 4 vCPUs (AMD EPYC).", "The learned potential PET-OMat, screening and relaxations of candidate slabs, 3 runs (at most 128 atoms): from 49 s (1 face) to 3.5 min (7 faces) on 16 vCPUs (AMD EPYC), summing to 5.3 min.", "r²SCAN+rVV10 single point, 8 runs: from 7 s (7 atoms, 104 k-points) to 45 s (28 atoms, 6 k-points, cell with vacuum) on 4 vCPUs (AMD EPYC), summing to 3.3 min.", "r²SCAN+rVV10 single point, 8 runs (cell with vacuum): from 14 s (28 atoms, 12 k-points) to 71 s (63 atoms, 8 k-points) on 16 vCPUs, summing to 5.6 min.", "r²SCAN+rVV10 relaxation in a fixed cell, 7 runs (cell with vacuum): from 12 s (21 atoms, 9 k-points, 4 steps) to 51 s (63 atoms, 3 k-points, 5 steps) on 16 vCPUs (AMD EPYC), summing to 3.4 min.", "r²SCAN+rVV10 single point with band energies, 3 runs (cell with vacuum): from 25 s (28 atoms, 16 k-points, bands at 17 k-points) to 2.2 min (63 atoms, 8 k-points, bands at 13 k-points) on 16 vCPUs (AMD EPYC), summing to 3.7 min.", "r²SCAN+rVV10 single point with band energies, 2 runs (7 atoms, bands at 1 k-point): 7 s (54 k-points) and 7 s (32 k-points) on 4 vCPUs (AMD EPYC).", "HSE06 single point, 4 runs: from 8 s (7 atoms, 54 k-points) to 95 s (42 atoms, 3 k-points, cell with vacuum) on 16 vCPUs (AMD EPYC), summing to 3.5 min.", "Together these used 6.0 vCPU-hours.", "These runs were for 4 cuts of its faces together."]}}